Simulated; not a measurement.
{"material": "amorphous Sb₂₂Si₁₁Te₅₈.₃S₈.₇", "family": "chalcogenide glasses", "design": {"Ge": 0, "As": 0, "Sb": 22, "Si": 11, "Ga": 0, "chalcogens": {"Te": 87, "S": 13}}, "nominal_atomic_percent": {"Sb": 22, "Si": 11, "Te": 58.29, "S": 8.71}, "method": "One small cell of this glass, which a learned potential quenched from the melt. r²SCAN-D3 in the DFT code relaxed the atoms without spin, in a cell whose volume the potential had set, and HSE06 was run on the result. A gap lies between a cell's highest filled and lowest empty levels at Γ. The gap without tail states leaves about four orbitals per hundred atoms out of each band. The formation energy is from the elements' crystals, with no correction. The quench is many orders of magnitude faster than any real melt's, and the glass has no hydrogen or pores, so a deposited film may be denser or lighter. This composition may crystallise or unmix when it is really melted. In tests r²SCAN-D3 lowered the potential's resting cells by 20 to 75 meV/atom, so the potential's structures are approximate. No glass with Sb and without Ge was compared with measurements. In such selenides this potential has given Sb four Se at 2.72 Å, where measured Ge–Ga–Sb–Se glasses have three at 2.58 Å, so this network may be its artefact.", "check_against_measurements": "None of these values has been checked against measurements.", "atoms_in_the_cell": {"S": 7, "Sb": 18, "Si": 9, "Te": 48}, "shows_crystalline_order": false, "formation_energy_ev_per_atom": -0.072, "r2scan_gap_ev": 0.564, "r2scan_gap_without_tail_states_ev": 1.126, "hse06_gap_ev": 0.862, "hse06_gap_without_tail_states_ev": 1.464, "relaxation": {"converged": true, "steps": 10, "energy_change_ev": -2.099, "largest_force_left_ev_per_angstrom": 0.044}, "structure_from_the_learned_potential": {"cubic_cell_side_angstrom": 14.172, "positions_angstrom": {"S": [[8.918, 12.98, 6.187], [1.42, 11.727, 6.39], [12.358, 13.015, 7.065], [0.347, 1.061, 8.505], [5.601, 6.512, 6.695], [5.823, 2.172, 13.069], [3.509, 9.828, 8.456]], "Sb": [[10.378, 4.12, 3.776], [11.99, 7.692, 7.452], [8.169, 2.638, 13.742], [9.737, 11.23, 7.874], [4.308, 3.693, 0.165], [5.45, 12.988, 2.36], [2.03, 5.701, 8.499], [14.062, 3.355, 5.612], [14.037, 5.172, 1.85], [9.947, 6.266, 0.153], [12.554, 12.239, 2.632], [10.899, 10.238, 13.462], [13.136, 6.638, 11.664], [6.076, 2.41, 10.093], [8.763, 7.433, 10.467], [8.312, 13.899, 2.512], [7.697, 7.911, 6.213], [0.627, 13.427, 12.729]], "Si": [[12.457, 0.481, 8.474], [1.478, 10.106, 7.783], [3.901, 9.54, 2.574], [3.373, 10.692, 10.414], [10.739, 14.049, 6.049], [6.637, 5.211, 7.985], [1.374, 9.963, 11.255], [0.333, 2.729, 9.868], [3.115, 11.285, 5.162]], "Te": [[11.885, 13.874, 10.806], [6.009, 13.434, 9.926], [4.604, 13.121, 13.836], [13.479, 4.818, 8.798], [10.162, 10.892, 1.989], [7.121, 11.204, 11.788], [9.118, 5.878, 7.672], [7.549, 2.531, 2.731], [11.199, 8.961, 10.084], [2.355, 11.582, 2.759], [8.476, 8.767, 13.258], [10.701, 9.538, 5.733], [8.761, 14.045, 13.948], [11.362, 0.502, 3.681], [3.922, 8.881, 5.031], [2.784, 7.988, 0.918], [10.304, 5.277, 11.583], [12.399, 7.861, 0.129], [2.449, 4.421, 5.969], [13.301, 2.348, 12.066], [2.7, 5.83, 2.602], [9.105, 13.641, 10.215], [10.84, 2.076, 7.344], [6.304, 6.316, 2.816], [3.558, 0.901, 6.037], [13.974, 10.873, 9.526], [0.708, 2.609, 2.933], [6.236, 10.274, 1.952], [1.814, 7.502, 11.36], [5.107, 12.751, 5.799], [4.759, 2.305, 2.636], [1.235, 0.248, 4.661], [11.285, 3.691, 1.134], [2.465, 0.588, 0.261], [9.087, 6.675, 3.238], [6.346, 5.788, 0.111], [0.622, 8.082, 6.578], [8.893, 2.31, 10.716], [6.035, 5.442, 10.432], [0.567, 4.564, 13.13], [1.034, 10.744, 13.597], [4.971, 9.487, 11.941], [2.738, 3.4, 10.144], [7.279, 9.804, 8.313], [12.68, 5.73, 4.711], [12.642, 13.871, 0.371], [3.211, 13.208, 10.323], [6.404, 2.81, 7.282]]}}, "structure_relaxed_by_dft": {"cubic_cell_side_angstrom": 14.172, "positions_angstrom": {"S": [[9.045, 12.797, 5.92], [1.291, 11.601, 6.47], [12.335, 12.932, 7.134], [0.333, 1.169, 8.402], [5.699, 6.343, 6.511], [5.721, 2.072, 13.007], [3.317, 9.58, 8.583]], "Sb": [[10.378, 4.355, 3.879], [11.945, 7.557, 7.383], [8.079, 2.486, 13.641], [9.668, 11.132, 7.861], [4.309, 3.697, 0.054], [5.482, 13.115, 2.5], [2.198, 5.544, 8.612], [0.191, 3.068, 5.412], [14.035, 5.437, 1.743], [9.866, 6.239, 0.132], [12.612, 12.372, 2.567], [10.969, 10.278, 13.452], [13.177, 6.605, 11.768], [6.007, 2.323, 10.091], [8.773, 7.476, 10.459], [8.306, 13.861, 2.46], [7.689, 7.953, 6.237], [0.746, 13.517, 12.856]], "Si": [[12.472, 0.461, 8.444], [1.357, 9.993, 7.86], [4.003, 9.708, 2.708], [3.283, 10.696, 10.453], [10.782, 13.97, 6.044], [6.659, 5.049, 7.872], [1.331, 9.937, 11.406], [0.326, 2.672, 9.925], [3.046, 11.272, 5.293]], "Te": [[12.018, 13.898, 10.761], [5.971, 13.356, 9.682], [4.677, 13.069, 13.956], [13.604, 4.855, 8.951], [10.172, 10.96, 1.945], [7.005, 11.539, 11.612], [9.113, 5.822, 7.638], [7.471, 2.469, 2.637], [11.17, 8.954, 9.953], [2.403, 11.695, 2.899], [8.492, 8.943, 13.103], [10.732, 9.491, 5.749], [8.838, 13.985, 13.889], [11.706, 0.585, 3.844], [3.849, 8.865, 5.108], [3.224, 8.219, 0.848], [10.238, 5.226, 11.616], [12.343, 7.923, 0.24], [2.675, 4.271, 6.059], [13.026, 2.205, 11.944], [2.623, 5.975, 2.312], [8.854, 13.505, 10.008], [10.778, 1.989, 7.346], [6.435, 6.311, 2.722], [3.691, 1.11, 6.101], [13.942, 10.832, 9.62], [0.765, 2.886, 2.663], [6.401, 10.436, 2.309], [1.743, 7.475, 11.575], [4.959, 12.699, 6.037], [4.716, 2.596, 2.667], [1.255, 0.441, 4.872], [11.073, 3.792, 1.149], [2.615, 0.589, 0.432], [9.122, 6.816, 3.251], [6.424, 5.792, 14.168], [0.576, 7.886, 6.714], [8.819, 2.123, 10.685], [5.836, 5.396, 10.222], [0.398, 4.519, 13.162], [0.817, 10.8, 13.698], [5.056, 9.501, 11.755], [2.722, 3.246, 10.351], [7.214, 9.751, 8.357], [12.588, 5.954, 4.569], [12.682, 14.07, 0.375], [3.026, 13.136, 10.288], [6.63, 2.623, 7.241]]}}, "run_times": ["a learned potential's quench at 0.5 K/ps in LAMMPS, 4 melts to a run, 4 runs (400 to 401 atoms): 6,726 to 6,782 s each on 4 vCPUs (AMD EPYC).", "a learned potential's quench of 6 small cells in LAMMPS (81 atoms): 266 s on 4 vCPUs (AMD EPYC).", "r²SCAN-D3 relaxation, 6 runs (81 to 82 atoms): 93 to 525 s each on 16 vCPUs (AMD EPYC, Intel Xeon).", "r²SCAN-D3 single point, 6 runs (81 to 82 atoms): 10 to 23 s each on 16 vCPUs (AMD EPYC, Intel Xeon).", "HSE06 single point, 6 runs (81 to 82 atoms): 46 to 59 s each on 16 vCPUs (AMD EPYC, Intel Xeon)."]}